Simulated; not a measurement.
{"formula": "Cs4IrO4", "space_group": "C2/m", "property": "lattice thermal conductivity", "of": {"temperature_K": 600}, "method": {"name": "the phonons' Boltzmann equation with three-phonon, four-phonon and isotope scattering but none by spins, and wave-like tunnelling between branches, on forces from r²SCAN", "program": "Our DFT code, phono3py 4.13 and FourPhonon 1.3, with our own scripts for the force constants", "known_error": "In our tests near 300 K, some in PBEsol, crystals that were too anharmonic for this method or had imaginary modes came out at 0.3 to 4 times the measured value."}, "notes": ["The crystal is taken as perfectly ordered, and any mixing of its elements on one kind of site, as in a solid solution, would usually lower the conductivity, and greatly if their masses differ widely.", "The forces are those of the antiferromagnetic state that was calculated, at 0 K. Heat that the spins carry is left out, and so is their scattering of phonons. That scattering would lower the lattice's part, above all where the spins are disordered. In our test at 300 K, MnF₂, MnO and MnTe, and NiO and Fe₂O₃ with a U, came out at 0.7 to 1.4 times their measured conductivities, but Cr₂O₃ at 3.4 times.", "An element's sites are numbered in the order in which the structure lists them.", "Wavevectors q are in the reciprocal axes of the conventional cell.", "The values leave out spin–orbit coupling.", "The remaining notes are on the crystal's structure and ground state.", "The magnetic orders were compared without spin–orbit coupling, which is strong on Ir, and can change which is lowest.", "r²SCAN can choose the wrong magnetic order, or give one to a crystal that really has none."], "caution": "Some of these results are doubtful; see the notes after them.", "values": {"conductivity_W_per_m_K": null}, "structure": {"cell": {"a": 10.432, "b": 6.727, "c": 6.739, "beta": 109.06}, "sites": [["Cs", "4i", 0.1907, 0, 0.5872], ["Cs", "4i", 0.3843, 0, 0.1559], ["Ir", "2a", 0, 0, 0], ["O", "8j", 0.108, 0.2014, 0.1797]], "relaxed_in": "r²SCAN", "starting_structure": "a calculated one from the Materials Project"}, "ground_state": {"method": "r²SCAN", "program": "our DFT code", "energy_above_hull_meV_per_atom": 0, "magnetic_order": "antiferromagnetic"}, "notes_on_the_results": {"notes": ["The conductivity isn't settled, since in displacements as large as thermal motion's at 600 K the cubic forces are 33.4% of the harmonic ones, and we trust force constants of the lattice at rest only up to 30%. The fitted force constants give no imaginary phonon.", "Its phonons' widths are on average 12.4% of their frequencies, where we trust this perturbation theory only up to 8%. Without four-phonon scattering, whose calculated rates are unsure once they are so high, the mean width would be 7.6%. The solution itself came to 0.58 W/(m K), as a mean over directions. That and the figures below may be far off, and count as no values. In our tests, crystals that were too anharmonic mostly came out at 0.4 to 0.9 times their measured conductivities, but CuI at 4 times. The force constants were fitted to the forces in 78 randomly displaced supercells, with Born charges found by perturbation theory in our DFT code with PBEsol+U, on the crystal as relaxed in that, with a U of 2.5 eV on Ir.", "By direction, the solution came to 0.44 W/(m K) along a, 0.71 along b and 0.47 along c, and its principal values are 0.35, 0.66 and 0.71. The lowest lies 32° from a.", "The heat capacity is 1.61 MJ/(m³ K). In displacements as large as classical thermal motion's, the cubic forces are 33% of the harmonic ones. The strongest bonds set that figure, which says little of a loosely held atom. Over all the modes, most of which carry little heat, the phonons' widths are on average 12.4% of their frequencies, and would be 7.6% without four-phonon scattering. Four-phonon collisions make 23% of the scattering of those that carry the heat.", "Half of the heat is carried by phonons below 31 cm⁻¹, and nine tenths below 242, in a spectrum that reaches 695 and whose widest gap runs from 395 to 553. Half is carried by free paths of over 3.9 nm, in modes that hold 1.7% of the heat capacity. Half is carried by phonons that are faster than 1.4 km/s, and half by those that live longer than 2.6 ps. These medians follow whichever modes still carry the heat, so more scattering can raise them. Those figures are of the mean over directions. In the worst one, half of the heat is carried by modes that hold 1.00% of the heat capacity, and the carriers' velocities have a median component that way of 0.92 km/s, and their lifetimes a median of 2.7 ps. In the best, those are 1.3%, 1.1 km/s and 2.2 ps.", "By frequency, in steps of 50 cm⁻¹ from zero, the shares of the heat are 69, 17, 3, 1, 2, 2, 2 and 1%, with 5% above 400. By branch, counted from the lowest at each wavevector, the first 6 carry 20, 25, 22, 2, 2 and 2%, and the other 21 together 26%.", "These are the 8 modes with the largest shares of the heat on this mesh of 1,134 wavevectors, each with its number of equivalent wavevectors, its frequency, speed and lifetime, and their joint share: branch 3 at q = (0, 1/9, 0), ×2, 18 cm⁻¹, 3.3 km/s, 11 ps, 2.0%; branch 3 at q = (0, 0, 1/9), ×2, 17 cm⁻¹, 3.0 km/s, 13 ps, 1.9%; branch 3 at q = (1/7, 0, 0), ×2, 14 cm⁻¹, 3.0 km/s, 13 ps, 1.6%; branch 3 at q = (0, 1/9, 1/9), ×4, 23 cm⁻¹, 2.9 km/s, 6.4 ps, 1.5%; branch 2 at q = (1/7, 1/9, 0), ×4, 13 cm⁻¹, 1.9 km/s, 14 ps, 1.4%; branch 3 at q = (1/7, 1/9, 0), ×4, 22 cm⁻¹, 3.0 km/s, 5.7 ps, 1.4%; branch 2 at q = (0, 1/9, 1/9), ×4, 15 cm⁻¹, 1.9 km/s, 12 ps, 1.3%; branch 3 at q = (1/7, 1/9, −1/9), ×4, 22 cm⁻¹, 2.9 km/s, 5.4 ps, 1.2%. The modes nearest Γ also stand for the longer waves that the mesh misses, so their shares, and those of the lowest frequencies, depend on the mesh. The four-phonon rates are sampled at random, so the lifetime and share of a mode that is scattered mostly that way can be far off.", "It would be 34% higher without four-phonon scattering, the same with one isotope of each element, and the same by relaxation times, which treat every collision as resisting the flow. Tunnelling between modes gives 36% of it, or 0.21 W/(m K), which is left out of the shares of the heat above. Our own correction for the longest sound waves, which phono3py's mesh samples poorly, gives 6% of the conductivity. In grains of 100 nm, whose walls scatter every phonon, it is 0.54 W/(m K), or 93% as much. That includes 0.21 W/(m K) of tunnelling, which was calculated again with the walls' scattering added to the modes' widths. Of the heat in those grains, tunnelling aside, half is carried below 34 cm⁻¹ and nine tenths below 249, and the lowest three branches carry 65%. With tunnelling, the conductivity within such a grain is 0.41 W/(m K) along a, 0.68 along b and 0.44 along c. Tunnelling isn't calculated again for the mean values without four-phonon scattering and with one isotope of each element, but is held at 0.21 W/(m K).", "By the fitted force constants, the lowest optical mode at Γ is 56 cm⁻¹, with 100% of its kinetic energy on Cs (70% on Cs2 and 29% on Cs1); and the lowest mode of the waves that double the cell, at q = (0, 0, 1/2), is 27 cm⁻¹, moving the atoms mostly along a, with 54% of its kinetic energy on Cs (52% on Cs2), 35% on Ir and 12% on O. Under 40 cm⁻¹ the fit can be off by tens of cm⁻¹, and can hide a weak instability. A mode can be low because its atoms are heavy, so these shares needn't show which atom is held most loosely.", "At 600 K its phonons are strongly damped. Heat then also shifts their frequencies, which is left out, and can change the value by a third or more.", "A separate calculation of its harmonic spectrum, by frozen waves, found no imaginary mode at its own wavevectors.", "The remaining notes are on the crystal's structure and ground state.", "An estimate puts this formula's other structure higher. It rests on a stored DFT result in VASP's r²SCAN, shifted by a fit to the scale of our DFT code's r²SCAN. Only the shift depends on a structure that a learned potential relaxed.", "Without a U, the gap in r²SCAN of a compound with moments on an open d shell can be several times too narrow."]}, "run_times": {"this_property": ["Drawing of randomly displaced supercells: 2 s on 4 vCPUs (AMD EPYC).", "Our DFT code, r²SCAN single point, 82 runs (spin-polarised): from 16 s (72 atoms, 4 k-points) to 1.9 min (90 atoms, 12 k-points) on 16 vCPUs (AMD EPYC), summing to 61 min.", "Our DFT code, PBEsol+U single point, 5 runs (18 atoms, spin-polarised): from 6 s (12 k-points, light settings) to 52 s (90 k-points) on 4 vCPUs (Intel Xeon), summing to 2.0 min.", "Our DFT code, PBEsol+U single point (18 atoms, 96 k-points, spin-polarised): 18 s on 16 vCPUs (AMD EPYC).", "Our DFT code, PBEsol+U search for the lowest filling of the orbitals, 2 runs (18 atoms, spin-polarised, light settings): 11 s (9 k-points) and 27 s (12 k-points) on 4 vCPUs.", "Our DFT code, PBEsol+U relaxation (18 atoms, 36 k-points, spin-polarised, 6 steps): 15 s on 16 vCPUs (AMD EPYC).", "Our DFT code, PBEsol+U single point with band energies (18 atoms, 90 k-points, bands at 122 k-points, spin-polarised): 91 s on 4 vCPUs (AMD EPYC 9R45).", "Our DFT code, PBEsol+U single point with band energies, 2 runs (18 atoms, 90 k-points, spin-polarised): 12 s (bands at 10 k-points) and 21 s (bands at 58 k-points) on 16 vCPUs (AMD EPYC).", "Our DFT code, PBEsol+U DFPT permittivity and Born charges with their ground state (18 atoms, 60 k-points, 144-point k-mesh for the field's response in a reduced basis, spin-polarised): 5.9 min on 16 vCPUs (AMD EPYC).", "phono3py and FourPhonon, phonon Boltzmann transport with three-phonon scattering and randomly sampled four-phonon processes, after a fit of force constants to given forces (9 atoms, 1,134 three-phonon q-points): 6.5 min on 16 vCPUs (AMD EPYC).", "Together these used 20 vCPU-hours."]}}